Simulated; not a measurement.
{"formula": "Bi5S7", "space_group": "C2/m", "property": "vacancy", "of": {"defect": "S vacancy", "site": ["S", "4i", 0.0476, 0, 0.784], "charge": 0}, "method": {"name": "r²SCAN+rVV10 supercell, relaxed in a fixed cell", "program": "dft", "known_error": "In 25 pure metals the vacancy's energy was 0.3 eV from the measured one on average and up to 1.1 eV off; no alloy or metallic compound was checked, and of magnetic compounds only two oxides, whose O vacancies were 0.3 and 0.9 eV too high."}, "notes": ["It is in a supercell of 60 atoms that repeats every 11.8 Å.", "Its cell was run without spin, so no moment was looked for.", "An element's sites are numbered in the order in which the structure lists them.", "The values leave out spin–orbit coupling."], "caution": "Some of these results are doubtful; see the notes after them.", "values": {"formation_energy_with_its_atom_put_in_its_element_eV": -0.97, "the_same_with_no_atom_moved_eV": 2.12, "element_as": "orthorhombic S₈ (space group Fddd)", "change_of_net_moment_muB": null}, "structure": {"cell": {"a": 13.099, "b": 4.137, "c": 11.818, "beta": 105.68}, "sites": [["Bi", "2a", 0, 0, 0], ["Bi", "4i", 0.1194, 0, 0.4348], ["Bi", "4i", 0.3113, 0, 0.1769], ["S", "2d", 0, 0.5, 0.5], ["S", "4i", 0.0476, 0, 0.784], ["S", "4i", 0.2695, 0, 0.6454], ["S", "4i", 0.3433, 0, 0.9571]], "relaxed_in": "r²SCAN+rVV10", "starting_structure": "a calculated one from the Alexandria database"}, "ground_state": {"method": "r²SCAN+rVV10", "program": "dft", "energy_above_hull_meV_per_atom": 69, "magnetic_order": "none"}, "notes_on_the_results": {"notes": ["Another defect let the crystal relax to a form that is 8 meV per atom lower, so the crystal may be unstable, though in a metal so small a gain may come from the sampling of k-points.", "Of the sites that DFT relaxed, the cheapest is S2. Since its energy is below zero, the perfect crystal would give up some S to the element.", "Relaxing moves the nearest atoms: 4 Bi by 0.29 to 1.64 Å inwards. The distances that shorten by 0.4 Å or more, to under 3.6 Å, are 1 Bi–Bi from 4.95 to 3.02 Å, 2 Bi–Bi from 4.19 to 3.04 Å and 2 Bi–S from 3.95 to 2.89 Å. Further out, 2 S move by 0.6 Å.", "One S lies 6.9 Å away, about as far as the supercell reaches, yet its bond to one Bi, which is 6.5 Å from the defect, goes from 2.78 to 3.00 Å. So the distortion may be that of the defect and its copies together, and a lone one's may differ. A learned potential (PET-OMat) gave DFT its first guesses, and found no other low minimum by pushing the atoms around this vacancy. From the undistorted crystal, DFT reached the same energy. Also relaxed: S4, 0.88 eV higher (its largest move is Bi's 0.86 Å and its shortest new contact is Bi–S at 2.68 Å). That comparison is only on the relaxation's coarser k-points. Further sites were relaxed only with that potential, which puts S1 and S3 higher, though it can misrank them."]}, "run_times": {"this_property": ["The learned potential PET-OMat, relaxations of a supercell with a vacancy (59 atoms, 4 defect positions): 47 s on 16 vCPUs (Intel Xeon).", "r²SCAN+rVV10 relaxation in a fixed cell, 5 runs (18 k-points): from 1.7 min (59 atoms, 7 steps) to 3.2 min (59 atoms, 15 steps) on 16 vCPUs (Intel Xeon), summing to 11 min.", "r²SCAN+rVV10 single point, 5 runs: from 37 s (59 atoms, 18 k-points) to 6.5 min (60 atoms, 96 k-points) on 16 vCPUs (Intel Xeon), summing to 13 min.", "r²SCAN+rVV10 single point (12 atoms, 90 k-points): 16 s on 4 vCPUs (Intel Xeon).", "Together these used 6.6 vCPU-hours.", "Its runs, timed or not, include those on the perfect crystal, but not any shared ones behind its element's energy."]}}